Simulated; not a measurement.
{"formula": "Rb2TlHoF6", "space_group": "I4/m", "property": "Bader charges", "method": {"name": "r²SCAN, with Bader's analysis of the density", "program": "our DFT code", "known_error": "In our tests on ten compounds of lanthanides with 4f in the core, our DFT code's charge on the lanthanide was 0.03 to 0.08 e higher than VASP's, and no other element's differed by more."}, "notes": ["A Bader charge is not an oxidation state: in a salt it's usually smaller, and in an alloy it also counts how the atoms share the space.", "Our own script averages the atoms' charges, and gives any maximum of the density on a bond between two like atoms of a non-metal or metalloid to those atoms.", "The values leave out spin–orbit coupling.", "The remaining notes are on the crystal's structure and ground state.", "Ho is calculated as trivalent, with its 4f electrons held in the core, so their moment and levels are left out. Its PAW file is pslibrary's, regenerated with an added f projector that was set by agreement with VASP.", "The gap in r²SCAN is usually too narrow, but the 4f levels that are left out, above all Pr's and Tb's, can really lie inside a wide gap, and make the real one narrower still.", "With spin–orbit coupling a gap in r²SCAN is usually too narrow, so it needn't be nearer the real one than the gap without.", "The ground state's values with spin–orbit coupling are our DFT code's without it, plus the changes that VASP finds in r²SCAN, since our DFT code can't add it with our PAW files that hold 4f electrons in the core."], "caution": "The crystal's structure or ground state is in some doubt; see the notes after the results.", "structure": {"cell": {"a": 6.532, "c": 9.638}, "sites": [["Rb", "4d", 0, 0.5, 0.25], ["Tl", "2a", 0, 0, 0], ["Ho", "2b", 0, 0, 0.5], ["F", "4e", 0, 0, 0.2762], ["F", "8h", 0.1996, 0.3639, 0]], "relaxed_in": "r²SCAN", "starting_structure": "a calculated one, made by putting other elements into a structure from the Materials Project or the Crystallography Open Database and relaxing it with the learned potential PET-OMat"}, "values": {"mean_charges_e": {"Rb": 0.91, "Tl": 0.87, "Ho": 2.33, "F": -0.84}, "mean_basin_volumes_Å3": {"Rb": 28.1, "Tl": 29.1, "Ho": 12.9, "F": 17.8}}, "ground_state": {"method": "r²SCAN", "program": "our DFT code", "energy_above_hull_meV_per_atom": 32, "magnetic_order_without_4f_moments": "none"}, "notes_on_the_results": {"notes": ["The remaining notes are on the crystal's structure and ground state.", "The ground state's band edges weren't searched for again with spin–orbit coupling, so its gap with that may be too wide."]}, "run_times": {"this_property": ["Our DFT code, r²SCAN single point with Bader charges (10 atoms, 200 k-points): 15 s on 4 vCPUs (Intel Xeon)."]}}